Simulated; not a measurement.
{"material": "amorphous SiO₂/largely crystalline HfO₂ with an oxide layer of 75% Po and 25% Ta", "family": "dipole layers between amorphous silica and largely crystalline hafnia", "design": {"dopant": "Po", "codopant": "Ta", "share": 25}, "added_cations_1e14_per_cm2": {"Po": 5.44, "Ta": 1.81}, "method": "Learned potentials made this structure. NEP89 quenched the two films, and PET-MAD relaxed them, and then, with every mass set to 25 u, melted the middle of the stack at 5000 K, held it at 3200 K for 4.5 ps, cooled it to 1400 K in 9 ps and then to 100 K, and relaxed it. r²SCAN at 500 eV (PAW, Γ point, dipole correction) then relaxed it for up to 12 steps, towards 0.12 eV/Å. Atoms tagged 0 stayed where the potentials put them, and those tagged 2 moved as one body. The undoped stacks' and crystalline oxides' values were calculated beforehand in the DFT code, with the same PAW files. A threshold shift is the vacuum step of a blank, which is the same stack with a layer of HfO₂, less this stack's.", "check_against_measurements": "This method missed its check: for six elements, differences between mean shifts were 0.32 V off, where 0.25 was allowed and predicting no change gives 0.44. That supports a large change's direction, and not its size. The other quantities are unchecked. No measured shift was compared for Po.", "limits": "There is no silicon channel, gate metal or fixed charge, and the layer was put at the interface by hand. The potentials have no explicit long-range electrostatics. PET-MAD's energies favour large dipoles more than r²SCAN's do, so it probably exaggerates differences between layers. The slab's free faces can set its gap. The melt's height is fixed by an assumed volume for each oxide, which the added thickness mostly repeats.", "note": "This is one small glass. Its step scatters from glass to glass by 0.6 to 1.2 V, depending on the layer, so only the mean of many is a prediction. A state's shares are as the DFT code divides it among the atoms, and another division would give other shares.", "zero_of_the_shifts": "The blank only adds HfO₂ to HfO₂, which should shift nothing, yet its vacuum step lies 0.26 ± 0.05 V from that of the stack with no layer, for an unknown cause. So the zero of these shifts is unsure by about that much, and those from the blank were mostly more negative than the measured ones.", "threshold_shift_of_all_cells_V": {"mean": -0.857, "standard_error": 0.063, "cells": 126, "mean_from_the_stack_with_no_layer": -0.587}, "r2SCAN": {"vacuum_step_hafnia_less_silica_eV": -0.514, "slab_gap_eV": 3.271, "highest_filled_state_shares": {"Si": 0.0, "O": 0.95, "Hf": 0.04, "Ta": 0.0, "Po": 0.0}, "lowest_empty_state_shares": {"Si": 0.01, "O": 0.48, "Hf": 0.04, "Ta": 0.02, "Po": 0.45}, "threshold_shift_V": -1.578, "largest_force_left_eV_per_angstrom": 0.268, "dopants": {"Po": {"effective_coordination_number": 4.21, "oxygen_bond_angstrom": 2.119, "share_of_its_oxygens_on_Si": 0.22, "share_of_its_oxygens_on_Hf": 0.61}, "Ta": {"effective_coordination_number": 4.81, "oxygen_bond_angstrom": 1.931, "share_of_its_oxygens_on_Si": 0.1, "share_of_its_oxygens_on_Hf": 0.6}}, "Si_O_Si_bridges": 45, "oxygens_on_one_Si": 6, "O_O_bonds": 0}, "structure_from_the_learned_potentials": {"cell_angstrom": [10.5, 10.5, 30.0], "elements": "Si O Si Si Si O O O O Si O O Si O O O O O Si O O Si O O Si Si O Si O Si O O O O Si O O Si O Si O O O Si Si O Si Si Si O Si O O O Si O O O O O O O O Si O O O O O Si O O O Hf Hf Hf Hf Hf Hf O Hf O Hf O O O O O Hf Hf O O O O Hf O O O Hf O O O O O Hf O O O O Hf Hf Hf Hf O O O O O O O O Hf O Hf O O O Hf O O O O Hf O O O O Hf O Hf O O Hf O O O Ta O O O O Po O O O Po O Po O Po Ta O O O O Po O Po O", "tags": "1111011000111011111000110010011000100100011110010011110001100100001101111212212111112121222112222111121212112122121122111121122111221122222212221111111111111111111111111", "positions_angstrom": [[9.462, 8.09, 11.985], [7.205, 1.233, 13.03], [6.585, 7.873, 11.832], [2.303, 7.278, 9.66], [8.864, 7.868, 6.531], [10.354, 2.339, 12.292], [1.449, 6.175, 10.519], [5.533, 2.681, 6.868], [7.373, 4.471, 6.228], [2.384, 2.802, 9.084], [8.733, 5.248, 16.622], [9.294, 3.905, 10.463], [5.728, 4.983, 11.871], [10.433, 10.126, 8.759], [4.481, 10.192, 10.685], [9.177, 1.366, 10.026], [9.314, 8.127, 10.366], [3.433, 1.872, 9.87], [8.057, 7.492, 9.56], [9.747, 3.645, 5.58], [7.304, 3.575, 8.673], [9.928, 2.061, 5.96], [6.64, 6.298, 12.175], [1.987, 2.429, 13.914], [4.35, 5.27, 8.988], [6.373, 3.944, 7.379], [2.741, 8.404, 10.705], [0.784, 9.171, 7.747], [3.167, 4.187, 8.869], [0.995, 6.069, 12.092], [6.767, 0.546, 15.972], [6.188, 0.344, 5.85], [8.029, 0.079, 7.695], [1.421, 7.861, 8.433], [10.115, 2.535, 10.696], [2.064, 2.247, 7.621], [4.922, 0.519, 8.202], [6.15, 2.057, 12.139], [10.311, 8.581, 6.61], [8.949, 4.845, 6.361], [3.718, 6.763, 9.068], [4.363, 7.362, 16.58], [6.546, 3.086, 16.081], [8.514, 4.523, 9.218], [4.753, 0.968, 9.774], [1.906, 10.106, 7.064], [2.13, 1.106, 6.487], [0.661, 3.234, 13.413], [5.07, 1.144, 6.702], [5.334, 5.141, 7.72], [3.801, 9.157, 11.655], [5.124, 8.403, 12.314], [6.01, 1.658, 10.542], [7.921, 5.908, 9.76], [7.746, 10.481, 6.089], [3.649, 1.097, 5.904], [9.071, 6.394, 5.856], [5.156, 5.002, 10.362], [6.593, 3.642, 12.121], [9.815, 1.931, 7.589], [0.899, 1.515, 5.489], [2.839, 9.566, 12.902], [9.45, 4.824, 7.918], [9.256, 0.728, 8.528], [8.181, 7.773, 8.016], [7.981, 8.925, 5.65], [4.557, 5.096, 12.975], [4.66, 1.903, 12.83], [8.751, 1.072, 5.372], [1.529, 8.665, 13.292], [6.729, 8.141, 10.239], [1.038, 2.775, 9.962], [1.861, 1.103, 20.823], [7.015, 9.188, 24.199], [4.92, 8.316, 18.315], [8.765, 6.604, 23.1], [5.262, 1.353, 23.097], [3.711, 5.123, 20.503], [5.263, 6.602, 23.101], [1.335, 4.709, 16.609], [6.899, 4.97, 20.426], [5.23, 3.886, 20.442], [8.711, 2.341, 19.169], [1.669, 9.131, 20.907], [1.762, 10.483, 24.568], [1.679, 7.489, 17.311], [0.018, 5.196, 22.62], [0.066, 8.902, 18.902], [0.014, 9.191, 24.199], [1.763, 6.603, 23.104], [0.01, 10.445, 22.615], [10.379, 1.107, 19.041], [2.937, 4.307, 18.696], [3.512, 10.44, 22.613], [0.014, 3.939, 24.201], [7.015, 2.466, 22.809], [1.761, 2.789, 24.625], [3.138, 9.18, 18.882], [8.747, 7.525, 19.104], [1.919, 7.108, 12.945], [8.698, 6.385, 20.899], [8.765, 8.04, 24.627], [8.569, 9.091, 20.383], [5.263, 10.481, 24.57], [6.919, 10.419, 20.498], [0.015, 7.721, 22.809], [10.204, 3.501, 14.702], [7.955, 8.433, 12.576], [8.762, 10.482, 24.574], [3.577, 10.393, 20.471], [8.765, 1.353, 23.099], [3.514, 9.189, 24.198], [10.421, 10.244, 20.485], [1.763, 8.043, 24.628], [5.263, 0.979, 21.079], [3.563, 6.702, 19.045], [7.016, 10.439, 22.614], [3.513, 7.715, 22.812], [5.4, 9.126, 20.134], [9.39, 8.055, 16.75], [4.997, 9.982, 17.28], [5.327, 1.35, 17.447], [0.013, 2.473, 22.806], [3.004, 5.735, 17.21], [7.186, 8.682, 17.948], [7.014, 7.716, 22.81], [8.76, 5.231, 24.571], [1.729, 7.709, 19.506], [8.72, 3.8, 20.654], [8.705, 1.109, 20.952], [5.264, 2.789, 24.624], [3.51, 5.188, 22.618], [10.424, 4.968, 20.498], [5.322, 6.331, 21.02], [7.011, 5.19, 22.616], [3.513, 2.466, 22.81], [5.262, 5.23, 24.573], [3.512, 3.937, 24.201], [8.765, 2.79, 24.627], [1.761, 1.355, 23.096], [1.77, 6.295, 20.99], [5.264, 8.04, 24.624], [7.014, 3.937, 24.199], [1.763, 5.232, 24.58], [3.834, 1.399, 18.954], [4.962, 4.929, 17.389], [10.111, 4.05, 16.652], [10.298, 3.78, 18.643], [10.493, 6.423, 19.109], [3.923, 1.868, 16.083], [1.147, 4.582, 12.649], [1.908, 2.489, 19.108], [7.016, 1.1, 18.836], [3.376, 5.363, 15.225], [1.303, 8.715, 14.855], [8.09, 1.786, 15.017], [9.154, 2.356, 16.935], [4.764, 6.674, 14.593], [6.499, 5.979, 15.399], [0.641, 9.157, 16.736], [6.738, 4.801, 17.063], [9.142, 10.339, 15.412], [0.148, 9.073, 12.495], [1.634, 3.732, 20.723], [7.112, 6.234, 18.715], [3.887, 3.026, 14.419], [9.956, 6.573, 12.327], [7.635, 9.028, 15.97], [7.245, 3.729, 18.6]]}, "structure_after_r2SCAN": {"cell_angstrom": [10.5, 10.5, 30.0], "elements": "Si O Si Si Si O O O O Si O O Si O O O O O Si O O Si O O Si Si O Si O Si O O O O Si O O Si O Si O O O Si Si O Si Si Si O Si O O O Si O O O O O O O O Si O O O O O Si O O O Hf Hf Hf Hf Hf Hf O Hf O Hf O O O O O Hf Hf O O O O Hf O O O Hf O O O O O Hf O O O O Hf Hf Hf Hf O O O O O O O O Hf O Hf O O O Hf O O O O Hf O O O O Hf O Hf O O Hf O O O Ta O O O O Po O O O Po O Po O Po Ta O O O O Po O Po O", "tags": "1111011000111011111000110010011000100100011110010011110001100100001101111212212111112121222112222111121212112122121122111121122111221122222212221111111111111111111111111", "positions_angstrom": [[9.355, 8.168, 11.976], [6.987, 1.123, 12.916], [6.495, 7.852, 11.837], [2.293, 7.269, 9.66], [8.864, 7.868, 6.531], [10.3, 2.32, 12.255], [1.43, 6.194, 10.552], [5.533, 2.681, 6.868], [7.373, 4.471, 6.228], [2.384, 2.802, 9.084], [8.314, 5.207, 16.553], [9.28, 3.918, 10.456], [5.634, 4.984, 11.903], [10.433, 10.126, 8.759], [4.504, 10.18, 10.683], [9.158, 1.374, 10.012], [9.21, 8.221, 10.361], [3.367, 1.816, 9.87], [7.995, 7.508, 9.557], [9.747, 3.645, 5.58], [7.304, 3.575, 8.673], [9.928, 2.061, 5.96], [6.555, 6.289, 12.203], [1.807, 2.521, 13.979], [4.35, 5.27, 8.988], [6.373, 3.944, 7.379], [2.712, 8.421, 10.684], [0.784, 9.171, 7.747], [3.167, 4.187, 8.869], [0.885, 6.119, 12.104], [6.358, 0.528, 15.875], [6.188, 0.344, 5.85], [8.029, 0.079, 7.695], [1.421, 7.861, 8.433], [10.099, 2.544, 10.668], [2.064, 2.247, 7.621], [4.922, 0.519, 8.202], [5.982, 2.062, 12.093], [10.311, 8.581, 6.61], [8.949, 4.845, 6.361], [3.718, 6.763, 9.068], [3.795, 7.174, 16.512], [6.319, 3.27, 15.53], [8.504, 4.538, 9.214], [4.714, 0.96, 9.758], [1.906, 10.106, 7.064], [2.13, 1.106, 6.487], [0.477, 3.254, 13.423], [5.07, 1.144, 6.702], [5.334, 5.141, 7.72], [3.749, 9.185, 11.644], [5.03, 8.382, 12.329], [5.932, 1.733, 10.479], [7.915, 5.922, 9.764], [7.746, 10.481, 6.089], [3.649, 1.097, 5.904], [9.071, 6.394, 5.856], [5.145, 4.993, 10.363], [6.471, 3.632, 12.184], [9.815, 1.931, 7.589], [0.899, 1.515, 5.489], [2.756, 9.626, 12.85], [9.45, 4.824, 7.918], [9.256, 0.728, 8.528], [8.181, 7.773, 8.016], [7.981, 8.925, 5.65], [4.394, 5.108, 12.93], [4.487, 1.938, 12.748], [8.751, 1.072, 5.372], [1.426, 8.769, 13.288], [6.634, 8.094, 10.235], [1.022, 2.807, 9.942], [1.303, 0.94, 20.693], [6.436, 9.026, 24.069], [4.409, 8.068, 18.249], [8.186, 6.442, 22.97], [4.683, 1.191, 22.967], [3.145, 4.921, 20.388], [4.684, 6.44, 22.971], [0.88, 4.535, 16.515], [6.321, 4.832, 20.283], [4.698, 3.715, 20.255], [8.166, 2.196, 19.015], [1.1, 8.956, 20.747], [1.183, 10.321, 24.438], [1.134, 7.274, 17.182], [-0.561, 5.034, 22.49], [-0.524, 8.726, 18.765], [-0.565, 9.029, 24.07], [1.184, 6.441, 22.974], [-0.569, 10.283, 22.485], [9.849, 0.954, 18.902], [2.452, 4.074, 18.577], [2.932, 10.278, 22.483], [-0.565, 3.777, 24.071], [6.436, 2.304, 22.679], [1.182, 2.627, 24.495], [2.633, 8.946, 18.76], [8.189, 7.37, 19.023], [1.784, 7.183, 12.972], [8.11, 6.224, 20.764], [8.186, 7.878, 24.497], [8.02, 8.939, 20.304], [4.684, 10.319, 24.44], [6.376, 10.281, 20.407], [-0.564, 7.559, 22.679], [9.859, 3.424, 14.604], [7.844, 8.458, 12.577], [8.182, 10.32, 24.444], [3.016, 10.202, 20.348], [8.186, 1.191, 22.969], [2.935, 9.027, 24.068], [9.864, 10.081, 20.358], [1.184, 7.881, 24.498], [4.688, 0.814, 20.936], [3.027, 6.478, 18.915], [6.436, 10.277, 22.484], [2.934, 7.553, 22.682], [4.888, 8.975, 20.005], [8.935, 7.849, 16.413], [4.541, 9.672, 17.087], [4.779, 1.018, 17.422], [-0.566, 2.311, 22.676], [2.547, 5.502, 17.09], [6.808, 8.586, 17.828], [6.436, 7.554, 22.68], [8.182, 5.069, 24.441], [1.167, 7.52, 19.36], [8.145, 3.649, 20.483], [8.151, 0.97, 20.803], [4.685, 2.627, 24.494], [2.931, 5.026, 22.488], [9.871, 4.807, 20.385], [4.746, 6.162, 20.867], [6.432, 5.028, 22.486], [2.934, 2.304, 22.68], [4.682, 5.068, 24.444], [2.933, 3.775, 24.071], [8.186, 2.628, 24.497], [1.182, 1.193, 22.966], [1.206, 6.125, 20.842], [4.685, 7.878, 24.494], [6.435, 3.775, 24.069], [1.184, 5.07, 24.45], [3.235, 1.105, 18.787], [4.479, 4.672, 17.078], [9.636, 3.955, 16.546], [9.827, 3.618, 18.541], [9.916, 6.25, 18.989], [3.698, 1.84, 15.981], [0.948, 4.64, 12.7], [1.313, 2.315, 18.987], [6.477, 0.953, 18.718], [2.918, 5.239, 15.035], [1.248, 8.93, 14.849], [7.754, 1.652, 14.89], [8.698, 2.257, 16.802], [4.258, 6.665, 14.538], [6.036, 6.146, 15.347], [0.157, 8.961, 16.627], [6.288, 4.698, 16.821], [8.742, 10.217, 15.388], [0.037, 9.149, 12.494], [1.063, 3.562, 20.604], [6.49, 6.134, 18.576], [3.748, 3.042, 14.38], [9.854, 6.65, 12.283], [7.195, 8.943, 15.865], [6.752, 3.597, 18.336]]}, "run_times": ["melt and quench of 2 cells with the learned potential PET-MAD, 64 runs (169 atoms): 2,143 to 4,948 s each on 4 vCPUs (AMD EPYC, Intel Xeon).", "r²SCAN relaxation, 128 runs (169 atoms): 543 to 2,041 s each on 16 vCPUs (AMD EPYC, Intel Xeon).", "HSE06 single point, 4 runs (169 atoms): 779 to 1,603 s each on 16 vCPUs (AMD EPYC)."]}